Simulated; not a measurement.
{"formula": "Pb4TiO6", "space_group": "Cc", "property": "vacancy", "of": {"defect": "O vacancy", "charge": 0}, "method": {"name": "r²SCAN supercell, relaxed in a fixed cell", "program": "dft", "known_error": "In 25 pure metals the vacancy's energy was 0.3 eV from the measured one on average and up to 1.1 eV off, and O's in twelve oxides 0.8 eV and up to 1.9; no alloy or metallic compound was checked, and of magnetic compounds only two oxides, whose O vacancies were 0.3 and 0.9 eV too high."}, "notes": ["Only the neutral defect was calculated, though in a crystal with a gap a charged one may cost less.", "An element's sites are numbered in the order in which the structure lists them.", "The values leave out spin–orbit coupling.", "The remaining notes are on the crystal's structure and ground state.", "The gap in r²SCAN is typically 20 to 30% too narrow, by our tests.", "With spin–orbit coupling a gap in r²SCAN is usually too narrow, so it needn't be nearer the real one than the gap without."], "caution": "Some of these results are doubtful; see the notes after them.", "values": {"formation_energy_with_its_atom_put_in_its_element_eV": null, "element_as": null, "change_of_net_moment_muB": null}, "structure": {"cell": {"a": 10.352, "b": 6.682, "c": 12.624, "beta": 106.59}, "sites": [["Pb", "4a", 0, 0.1479, 0], ["Pb", "4a", 0.0874, 0.3213, 0.3083], ["Pb", "4a", 0.2332, 0.2401, 0.6434], ["Pb", "4a", 0.3548, 0.1633, 0.9696], ["Ti", "4a", 0.3621, 0.2651, 0.2277], ["O", "4a", 0.0042, 0.3694, 0.8143], ["O", "4a", 0.073, 0.2791, 0.4838], ["O", "4a", 0.2187, 0.1066, 0.1679], ["O", "4a", 0.3084, 0.4192, 0.329], ["O", "4a", 0.3952, 0.4001, 0.1093], ["O", "4a", 0.3936, 0.1208, 0.5697]], "relaxed_in": "r²SCAN", "starting_structure": "a calculated one from the Alexandria database"}, "ground_state": {"method": "r²SCAN", "program": "dft", "energy_above_hull_meV_per_atom": 101, "magnetic_order": "none"}, "notes_on_the_results": {"notes": ["Another defect let the crystal relax to a form that is 13 meV per atom lower, so the crystal is unstable at 0 K, and these numbers are for the undistorted form.", "Its energy isn't settled. One Pb lies 8.0 Å away, about as far as the supercell reaches, yet its bond to one O, which is 6.2 Å from the defect, goes from 2.58 to 3.27 Å. So the distortion may be that of the defect and its copies together, and a lone one's may differ. In a supercell of 66 atoms that repeats every 10.4 Å, the calculation gave 3.50 eV for the vacancy on O2, against O₂ molecules. A lone vacancy's energy in this crystal may be very different, so nothing here counts as a value. A learned potential (PET-OMat) gave DFT its first guess."]}, "run_times": {"this_property": ["The learned potential PET-OMat, relaxations of a supercell with a vacancy (65 atoms, 6 defect positions): 1.7 min on 16 vCPUs (AMD EPYC).", "r²SCAN relaxation in a fixed cell, 6 runs (5 k-points): from 37 s (66 atoms, 7 steps) to 2.3 min (65 atoms, 31 steps) on 16 vCPUs (AMD EPYC), summing to 6.4 min.", "r²SCAN single point, 15 runs (65 atoms): from 18 s (5 k-points) to 54 s (18 k-points) on 16 vCPUs, summing to 8.3 min.", "r²SCAN single point, 2 runs (22 atoms): 16 s (15 k-points) and 41 s (54 k-points) on 4 vCPUs (AMD EPYC).", "Together these used 4.4 vCPU-hours.", "Its runs, timed or not, include those on the perfect crystal, but not any shared ones behind its element's energy."]}}